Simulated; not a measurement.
{"formula": "C14H16CdN2O6S", "space_group": "C2/c", "property": "effective masses", "method": {"name": "r²SCAN+rVV10 without spin–orbit coupling or phonons, as the bare bands' conductivity masses, averaged over each edge's carriers at 300 K", "program": "The DFT code and BoltzTraP2 26.3.1"}, "notes": ["A carrier's mass is the harmonic mean over directions.", "The distance to the next band is the least at one k-point, among the states within 0.1 eV of the edge.", "A density-of-states mass gives the effective density of states at 300 K, and can lie under the conductivity mass where a band isn't parabolic.", "The remaining notes are on the crystal's structure and ground state.", "The gap in r²SCAN+rVV10 is typically 20 to 30% too narrow, by our tests."], "caution": "Some of these results are doubtful; see the notes after them.", "values": {"electron_mass_mₑ": 5.4, "electron_masses_by_direction_mₑ": {"at 4° from [10−1]": 3.2, "along b": 5.2, "at 24° from the normal to the ab plane": 21}, "electron_density_of_states_mass_mₑ": 5.5, "effective_density_of_conduction_states_at_300_K_per_cm3": 3.3e+20, "conduction_bottom_at": "Γ", "distance_to_the_next_conduction_band_eV": 0.0, "hole_mass_mₑ": 5.0, "hole_masses_by_direction_mₑ": {"at 3° from c": 2.7, "at 3° from the normal to the bc plane": 8.1, "along b": 9.0}, "hole_density_of_states_mass_mₑ": 4.0, "effective_density_of_valence_states_at_300_K_per_cm3": 2e+20, "valence_top_at": "Γ", "distance_to_the_next_valence_band_eV": 0.11}, "structure": {"cell": {"a": 15.131, "b": 14.7, "c": 6.91, "beta": 111.23}, "sites": [["N", "8f", 0.0925, 0.1652, 0.2535], ["H", "8f", 0.0802, 0.1466, 0.7463], ["H", "8f", 0.0991, 0.4178, 0.1344], ["H", "8f", 0.0893, 0.4708, 0.3219], ["H", "8f", 0.1919, 0.2844, 0.0842], ["H", "8f", 0.1992, 0.2555, 0.7309], ["H", "8f", 0.2161, 0.3027, 0.3485], ["H", "8f", 0.2002, 0.4126, 0.7534], ["H", "8f", 0.2221, 0.0613, 0.7514], ["Cd", "4e", 0, 0.2931, 0.25], ["C", "8f", 0.0447, 0.0828, 0.7491], ["C", "8f", 0.0479, 0.0851, 0.2512], ["C", "8f", 0.0926, 0.0006, 0.25], ["C", "8f", 0.1798, 0.1653, 0.2484], ["C", "8f", 0.1855, 0.0023, 0.2511], ["C", "8f", 0.2255, 0.2541, 0.2385], ["C", "8f", 0.2288, 0.0839, 0.2493], ["O", "8f", 0.0326, 0.3007, 0.6133], ["O", "8f", 0.0794, 0.4173, 0.8802], ["O", "8f", 0.1046, 0.4105, 0.2805], ["S", "4e", 0, 0.6418, 0.25]], "relaxed_in": "r²SCAN+rVV10", "starting_structure": "a measured one from the Crystallography Open Database"}, "ground_state": {"method": "r²SCAN+rVV10", "program": "dft", "energy_above_hull_meV_per_atom": 149, "magnetic_order": "none"}, "notes_on_the_results": {"on_the_method": {"known_error": "We have no test on bands as narrow as its electrons' and holes', whose masses depend strongly on the functional, and whose real carriers often hop as small polarons."}}, "run_times": {"this_property": ["r²SCAN+rVV10 single point with band energies, 5 runs (80 atoms, 18 k-points): from 24 s (bands at 27 k-points) to 1.7 min (bands at 320 k-points) on 16 vCPUs (AMD EPYC), summing to 4.9 min.", "BoltzTraP2, band interpolation and Boltzmann transport (80 atoms, 6 bands, 249 irreducible k-points): 4 s on 4 vCPUs (AMD EPYC).", "Together these used 78 vCPU-minutes."]}}